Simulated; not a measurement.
{"formula": "Y2ScZn6", "space_group": "P6/mmm", "property": "relaxed structure and formation energy", "method": {"name": "r²SCAN", "program": "dft", "known_error": "On alloys and other crystals with few anions or none in our tests, it missed measured formation enthalpies by 0.05 eV per atom and volumes by 1.5% on average. Its competing phases and elements may have used any of our builds. Put on one zero, their energies agreed within 0.13 meV per atom in nine of ten, but about one magnetic run in fifty ended in another state."}, "notes": ["A learned potential took the relaxation's first steps, and DFT finished it. No distortion of lower symmetry was looked for, except any that an order of spins or orbitals brings, so the crystal may be unstable against one.", "The hull is built from a list of measured and predicted phases of these elements, in the same method. Most of those were relaxed by a learned potential and then loosely by DFT, which in a few left the potential's cell as it was.", "In our tests the cohesive energies of 22 transition metals missed by 0.4 eV per atom on average, and a compound carries its elements' errors in proportion.", "The states at the Fermi level are averaged over about 0.1 eV.", "The formation energy is relative to hcp Y (ferromagnetic in r²SCAN, unlike the real metal; the moments lower that metal by about 40 meV per Y atom), hcp Sc (ferromagnetic in r²SCAN, unlike the real metal; the moments lower that metal by about 40 meV per Sc atom) and hcp Zn.", "Our list of phases has no other structure of this formula, so none was compared."], "values": {"formation_energy_eV_per_atom": -0.413, "energy_above_hull_meV_per_atom": 31, "cohesive_energy_eV_per_atom": 2.76, "band_gap_eV": 0.0, "states_at_fermi_level_per_eV_per_atom": 0.56, "unenhanced_sommerfeld_coefficient_mJ_per_K2_per_mol_of_atoms": 1.32, "density_g_per_cm3": 5.96, "volume_Å3_per_atom": 19.04, "magnetic_order": "none", "dimensions_of_bonding": 3, "is_polar": false, "nearest_neighbours_Å": {"Zn–Zn": 2.49, "Sc–Zn": 3.03, "Y–Zn": 3.07}, "neighbours": {"Y": "12 Zn at 3.07 Å and 2 Y at 3.44 Å", "Sc": "12 Zn at 3.03 Å and 2 Sc at 3.44 Å", "Zn": "3 Zn (2 at 2.49 and 1 at 2.61 Å), 2 Sc at 3.03 Å and 4 Y at 3.07 Å"}, "lowest_mixture_of_other_formulas": [{"formula": "YScZn4", "space_group": "P6/mmm", "share_of_atoms": 0.667, "formation_energy_eV_per_atom": -0.439, "structure_is_by_analogy": true}, {"formula": "YZn2", "space_group": "Imma", "share_of_atoms": 0.333, "formation_energy_eV_per_atom": -0.453, "structure_is_by_analogy": true}], "energy_above_that_mixture_meV_per_atom": 31}, "structure": {"cell": {"a": 7.589, "c": 3.436}, "sites": [["Y", "2c", "1/3", "2/3", 0], ["Sc", "1a", 0, 0, 0], ["Zn", "6k", 0.3281, 0, 0.5]], "relaxed_in": "r²SCAN", "before_relaxation": {"source": "a calculated one from the Alexandria database", "space_group": "P6/mmm", "cell": {"a": 7.69, "c": 3.421}, "sites": [["Y", "2c", "1/3", "2/3", 0], ["Sc", "1a", 0, 0, 0], ["Zn", "6k", 0.3283, 0, 0.5]]}}, "notes_on_the_results": {"notes": ["No lower state came from starting with parallel or opposed spins."]}, "run_times": {"relaxation_and_ground_state": ["The learned potential PET-MAD, first guess at the structure, which DFT may not use (9 atoms): 11 s on 4 vCPUs (Intel Xeon).", "r²SCAN single point, 8 runs: from 6 s (9 atoms, 250 k-points, light settings) to 16 s (18 atoms, 5×5×5 k-mesh, spin-polarised, light settings) on 4 vCPUs (AMD EPYC), summing to 93 s.", "r²SCAN single point, 2 runs (18 atoms, 180 k-points, spin-polarised, light settings): 14 to 24 s each on 16 vCPUs (AMD EPYC).", "r²SCAN relaxation (9 atoms, 275 k-points, 5 steps): 13 s on 4 vCPUs (AMD EPYC).", "r²SCAN relaxation (9 atoms, 735 k-points, 5 steps): 8 s on 16 vCPUs (AMD EPYC).", "r²SCAN single point with band energies (9 atoms, 324 k-points, bands at 140 k-points): 8 s on 16 vCPUs (AMD EPYC).", "Together these used 22 vCPU-minutes."]}}